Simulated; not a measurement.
{"fragment": "I", "formula": "I", "covered_by": "(Cp)*, 6 in the cell, or 4.0 a nm²", "abbreviations": {"Cp": "cyclopentadienyl, C5H5"}, "face": "CoSi₂(111)", "about": "Part of a network of reactions for the thermal atomic layer deposition of CoSi2 on itself. The slab was cut from the crystal at rev-vdW-DF2's lattice (a = 5.349 Å), and is 10.7 Å thick, with its lowest 50% of atoms held and Si outermost. In rev-vdW-DF2 it had the lowest surface energy of 18 endings of 9 low-index faces that aren't polar, each in its smallest cell, at chemical potentials midway between those of the film's equilibria with its two neighbouring solids. In rev-vdW-DF2's tests of this slab with Cl, CO and an adatom, a finer k-mesh than the energies' moved an energy of adsorption by up to 0.02 eV (1.6%), a wider cell (where the site was the same) by 0.01 eV (1.2%), and more held layers by 0.09 eV (7.5%), where the percentages are of those energies' mean size.", "method": "Plane-wave PAW DFT in our DFT code. rev-vdW-DF2 made the structures and vibrations, from starts that learned potentials proposed, and r²SCAN+rVV10, optB88-vdW and RPBE are single points on those structures. optB88-vdW is close kin to rev-vdW-DF2, so their agreement shows little. RPBE has no dispersion, so it binds large fragments too weakly, to the slab and to each other. A star marks what is adsorbed. Energies are electronic, with no zero-point energy unless they say so. PET-MAD ran with D3 dispersion. The slab is Co48Si96, with its lowest 72 atoms held, in a cell of 1.49 nm² by 30 Å, with a dipole correction. Its k-mesh is 2×2 shifted for structures and 3×3 shifted for energies, which are extrapolated from a Gaussian smearing of 0.2 eV. Each energy had a search for lower electronic states. rev-vdW-DF2's also tested for a magnet, and the other methods have spin only where it found one. In a bond or a structure the slab's atoms are marked (s) and the layer's (l), and z is from the slab's highest atom under the layer alone. Atoms count as bonded within 1.22 times the sum of their covalent radii plus 0.1 Å, and hollows of different stacking aren't told apart. Wavenumbers are with the slab held still, so by the reduced mass the stretch of a bond to one of its atoms is too low, by up to about half where that atom is much the lighter. The layer is held still too, so the stretch of a heavy atom's bond to one of its light atoms can be several times too low. The layer's copies are spectators, and whatever the equation names is added to them. Every structure has that same count, which stay whole on the slab but are arranged anew, and its energy is taken against the layer alone, as its own search arranged it, which needn't be the lowest way. What is added can squeeze the spectators into the rest of a small cell, which can cost more than on a wide face at this coverage. Only a metal atom that is added, bare or in a complex, may bond to spectators, and not if one of its ligands is their like. Any other bond to one counts as another species, and so as another step. Whether such a layer would form, or last at a process's temperature, isn't tested here.", "the_layer_alone_in_rev-vdW-DF2": {"copies_by_their_bonds": {"C to 1 Si": 3, "C to 1 Co; C to 1 Si (×2)": 1, "C to 1 Co; C to 1 Co and 1 Si; C to 1 Si": 1, "C to 1 Co and 1 Si (×4); C to 1 Si": 1}}, "known_errors": ["Against 9 binding energies of H, O and small molecules on Ru, Rh and Ir, derived from measurements, the mean absolute error was 0.33 eV (29% of the mean size) in rev-vdW-DF2, 0.49 (43%) in r²SCAN+rVV10, 0.33 (29%) in optB88-vdW and 0.29 (25%) in RPBE. In rev-vdW-DF2, all of them were too strong. RPBE's error is mostly that of NH₃ and two alkanes, which it binds too weakly or not at all. In rev-vdW-DF2, 7 differences between them of over 0.2 eV (0.61 on average) were 25% off, and 100% had the right sign. So rev-vdW-DF2 missed our pass mark (0.2 eV and 25%, with differences under 50% off and 85% right in sign). Trends between faces are barely tested. No measured case had a halogen, a precursor or a large ligand, or was on Mo or a compound.", "That check is of clean faces. Among spectators only two values were checked, water's binding among O on Ru and CO's barrier to burning among O on Rh (with 0.44 of a layer, against the measured 0.5), and the mean absolute error was 0.18 eV (20% of the mean size) in rev-vdW-DF2, 0.33 (37%) in r²SCAN+rVV10, 0.18 (21%) in optB88-vdW and 0.27 (30%) in RPBE. These are too few for a pass.", "A lower arrangement may exist. A fragment that is no step's reactant has seldom had such a start.", "Of 161 random states and tops on covered faces, a search twice as long from another seed found one lower by over 0.1 eV for 29 (18%), by 1.12 eV at most, and only a higher one for 25. It found one for 1 of the 2 that had none.", "In 14 random cases with no spin in the narrower cells, VASP's r²SCAN+rVV10 gave the saddles' heights over their two ends within 0.008 eV of this program's on average (1.0% of their mean size), and 0.04 eV at worst."], "search": "The learned potential PET-MAD relaxed 68 starts, and then 48 changes to the lowest. Some were set aside, as it bonded to a spectator (1 start). Another learned potential relaxed the lowest again. DFT relaxed 4 of the proposed structures.", "reaction": "I(g) → I*", "its_energy_eV": {"covered": {"rev-vdW-DF2": -2.1, "r²SCAN+rVV10": -2.11, "optB88-vdW": -2.3, "RPBE": -1.18, "range": "1.12 eV, 58% of their mean size (0.20 eV without RPBE)", "signs": "agree"}, "clean": {"rev-vdW-DF2": -2.52, "r²SCAN+rVV10": -2.64, "optB88-vdW": -2.46, "RPBE": -1.97}}, "rise_from_the_clean_face_eV": {"rev-vdW-DF2": 0.42, "r²SCAN+rVV10": 0.53, "optB88-vdW": 0.17, "RPBE": 0.79, "range": "0.62 eV, 130% of their mean size (0.36 eV without RPBE)", "signs": "agree"}, "in_rev-vdW-DF2": {"bonded": "I to 1 Co and 1 Si", "bonded_on_the_clean_face": "I to 1 Co and 1 Si", "bonds_to_the_slab_Å": {"I1–Co(s)": [2.67], "I1–Si(s)": [2.75]}, "bader_charge_e": -0.3, "work_function_eV": {"the_layer_alone": 4.06, "with_it": 4.23}, "wavenumbers_cm-1": "70 75 106", "to_the_nearest_spectators_Å": ["I1–H(l) 2.86", "I1–H(l) 2.98", "I1–H(l) 3.01"], "structure_Å": "I1 0.00 0.00 1.96; Co(s) 0.69 0.12 -0.61; Si(s) -1.65 0.23 -0.22; H(l) -0.85 2.73 2.00; H(l) -2.18 -1.90 2.67; H(l) -2.60 1.47 2.29"}, "notes": ["Some of the clean face's values are from a cell of another width."], "run_times": ["a search for a fragment's layers with the learned potential PET-MAD (244 atoms): 6,794 s on 16 vCPUs (AMD EPYC).", "anneals by molecular dynamics, and relaxations with a learned potential, and not DFT (204 atoms): 115 s on one shared H100.", "relaxations with a learned potential, and not DFT, 2 runs (204 to 205 atoms): 3 s each on one shared H100.", "rev-vdW-DF2 relaxation of a slab in our DFT code, 9 runs (204 to 205 atoms): 220 to 1,420 s each on 16 vCPUs (AMD EPYC, Intel Xeon).", "rev-vdW-DF2 single point on a slab in our DFT code, with a search for lower electronic states, 2 runs (204 to 205 atoms): 351 to 369 s each on 32 vCPUs (AMD EPYC).", "a search for a fragment's poses with the learned potential PET-MAD (145 atoms): 114 s on 16 vCPUs (Intel Xeon).", "a search for a fragment's poses among spectators with the learned potential PET-MAD (205 atoms): 1,427 s on 16 vCPUs (AMD EPYC).", "r²SCAN+rVV10 single point on a slab in our DFT code, with a search for lower electronic states, 2 runs (204 to 205 atoms): 197 to 205 s each on 32 vCPUs (AMD EPYC).", "optB88-vdW single point on a slab in our DFT code, with a search for lower electronic states, 2 runs (204 to 205 atoms): 65 to 70 s each on 32 vCPUs (AMD EPYC).", "RPBE single point on a slab in our DFT code, with a search for lower electronic states, 2 runs (204 to 205 atoms): 59 to 60 s each on 32 vCPUs (AMD EPYC).", "rev-vdW-DF2 single point on a slab in our DFT code, with a search for lower electronic states (204 atoms): 80 s on 16 vCPUs (AMD EPYC).", "rev-vdW-DF2 force constants of an adsorbate by finite differences in our DFT code (205 atoms): 219 s on 16 vCPUs (AMD EPYC)."]}